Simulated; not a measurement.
{"formula": "BaScSe2F", "space_group": "P4/mmm", "property": "spin–orbit splittings at the band edges", "method": {"name": "r²SCAN with spin–orbit coupling", "program": "dft", "known_error": "In our tests on 11 semiconductors with no atom heavier than tellurium, r²SCAN's split-off energies were typically 5% under the measured ones (in Carrier and Wei, arXiv:cond-mat/0403409), while its gaps are usually too narrow, and its spin splittings have had only one test against measurement (Sakano et al., arXiv:1205.3005)."}, "notes": ["The bands, and so the gap, were made self-consistent with spin–orbit coupling, with no atom moved.", "The crystal has an inversion, which with time reversal keeps every level twofold, so no band's spins are split.", "The remaining notes are on the crystal's structure and ground state.", "The gap in r²SCAN is typically 20 to 30% too narrow, by our tests."], "values": {"r²SCAN_gap_without_the_coupling_eV": 1.3, "r²SCAN_gap_with_the_coupling_eV": 1.29, "valence_top_at": "A", "conduction_bottom_at": "Γ", "valence_spin_splitting_meV": 0, "valence_spin_splitting_coefficient_α_eV_Å": 0, "conduction_spin_splitting_meV": 0, "conduction_spin_splitting_coefficient_α_eV_Å": 0}, "structure": {"cell": {"a": 5.359, "c": 4.164}, "sites": [["Ba", "1a", 0, 0, 0], ["Sc", "1d", 0.5, 0.5, 0.5], ["Se", "2e", 0, 0.5, 0.5], ["F", "1c", 0.5, 0.5, 0]], "relaxed_in": "r²SCAN", "starting_structure": "a calculated one from the Alexandria database"}, "ground_state": {"method": "r²SCAN", "program": "dft", "energy_above_hull_meV_per_atom": 4, "magnetic_order": "none"}, "notes_on_the_results": {"notes": ["Without the coupling, neither edge is a threefold level that lies clear of the other bands, so no split-off energy is given."]}, "run_times": {"this_property": ["r²SCAN+SOC single point with band energies (5 atoms, 72 k-points, with a search for the band edges over many further k-points): 8 s on 16 vCPUs (AMD EPYC)."]}}